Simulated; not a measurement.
{"title": "A matched pair for the selective deposition of Mo: MoOCl₄, with no inhibitor, on TiN(100) and on Al₂O₃", "precursor": "MoOCl₄ [tetrachlorooxomolybdenum]", "co-reactant": "H₂ [hydrogen]", "series": ["Selective deposition: each precursor, with no inhibitor, on two surfaces. The first is bare TiN(100), and the second is amorphous Al₂O₃ with 7.2 OH per nm²"], "method": "Plane-wave PAW DFT, on periodic slabs. Learned potentials quenched any glass and proposed the poses and paths, and r²SCAN+rVV10 refined the lowest, so it gives the structures, bond lengths and charges. The other functionals' energies are single points on those structures, with hybrids only where the slab has a gap. A lower pose or path may exist, and only a few sorts of first reaction were searched.", "known_errors": "Such calculations failed our test of whether they predict a measured selectivity. A kinetic rule, which we fixed beforehand, turned their energies into a call of growth on one surface, on the other, or with no selectivity. It was right for 22 of 50 published cases (44%), where always saying “no selectivity” is right for 25. Of the 25 selective cases it got 6 and had 3 backwards, and it called 9 of the other 25 selective. Where all the functionals agreed it was right for 19 of 38. On 24 further cases it got 11, as does that same guess. This tests the slabs, the energies and that rule together, and says nothing of any one energy's accuracy. The simpler comparisons of rates that are given here weren't tested themselves, and neither they nor the methods' agreement should be read as a forecast of whether or where a film grows. Each surface is one small, ideal patch, which is taken to stay as it is. A rate is that of the most reactive site that was found, however scarce, so a face with few such sites can seem as reactive as one with many. Steps, grain boundaries, dirt, later reactions, the precursor's decomposition in the gas and the growth of nuclei are left out, so a ratio of first steps' rates isn't a film's selectivity. This method's transition states missed our check against measurements: r²SCAN+rVV10 put 18 of 19, mostly of small molecules on silicon and metals, lower against the gas than experiments do, and was off by 0.38 eV on average (76% of their mean size, or 3.7 decades in a rate at 250 °C), and rev-vdW-DF2 by 0.30 eV (59%). A second check judged r²SCAN+rVV10's mean errors by pass marks that we fixed beforehand. Its measurements are mostly of small molecules, and its desorptions mostly of weakly bound ones, near 200 K. The 55 free-energy barriers to desorption from metals were 22% off, mostly too high, which passes, but is no better than guessing one value for all (rev-vdW-DF2 was 30% off, mostly too low, and misses). Without Au and Ag r²SCAN+rVV10's error is 32%, which would miss. The 31 on bare oxides and graphite were 18% off, which passes (rev-vdW-DF2 was 29% off, and misses). The 20 prefactors of desorption were 1.5 decades off, mostly too high, which only just passes, but is no better than guessing one value for all. The 16 free-energy barriers to a first reaction on metals were 26% off, mostly too low, which misses (rev-vdW-DF2 was 26% off, mostly too low, and misses). The 14 free-energy barriers to a layer's decomposition on metals were 51% off, mostly too high, which misses, and is no better than guessing one value for all (rev-vdW-DF2 was 50% off, and misses). The worst was four times too high, in a perfect layer that left its fragments no free site, and 3 more layers gave no value. The 10 chances that a precursor reacts at a collision were 4.2 decades off, too high in 8, which misses, and is no better than guessing one value for all (rev-vdW-DF2 was 4.0 decades off, too high in 8, and misses). About half of those references are our estimates from the dose that saturates a face, whereas the calculation is for its best site. The 12 chances that H₂ or CH₄ reacts at a collision with a metal were 1.6 decades off, too high in 12, which passes (rev-vdW-DF2 was 1.0 decades off, too high in 10, and passes). The 43 full layers' densities were 27% off, which misses. On metals the outcome was right for 42 of 43 molecules that react on heating, and 18 of 27 that leave whole, which misses. Another 5 of its slowest cases hadn't ended. No rate was checked for a precursor of Mo, Ru or Hf, on a native oxide, or for any precursor on a layer. The Al₂O₃ slab isn't in its lowest form. The values here count from the slab as it was prepared, unless they say otherwise.", "definitions": "Energies are electronic ones, in eV, with no zero-point term. A binding energy, a top and a reaction energy count from the surface and the molecule apart, and are negative where they lie lower. A reaction's top is its highest saddle, or what stands in for one, and its products may lie higher still. Its barrier is that top above the whole molecule's bound state, as it's given. No barrier was searched between that state and the gas or a path's start, so the desorption barrier is taken as the binding's size. A reaction's values are those of the site where its path was followed, and its product may lie lower at another. A table of the fastest reaction's rates takes each method's own fastest at each temperature. A star marks what is bound to the surface, and ·H a molecule or ligand that has taken up a hydrogen.", "rates": {"about": "Rates are by transition-state theory, from each named method's energies on r²SCAN+rVV10's structures, with a value for each temperature. The spread is the range of the methods' logarithms. rev-vdW-DF2 and optB88-vdW are close kin, so their agreement shows little. Gases are ideal, with their translation, rigid rotation, symmetry number and spin. Calculated vibrations are r²SCAN+rVV10's harmonic ones, of the whole molecule and of the surface's light atoms that it engages. A small imaginary one counts as real, and any under 50 cm⁻¹ is raised to that. Estimated vibrations come from a rule of ours, which turns a gas's rigid motions into soft vibrations and is fitted to calculated ones, so their prefactors are only typical ones. On 919 calculated states, most of them outside that fit, it misses the free energy's thermal part by 12% on average (about 13-fold in a rate at 280 °C), and by far more with bulky ligands, so it's shifted to match a like calculated state where there is one. Where H₂ meets a precursor's fragment, the estimate for a top or an added product is instead the median of the like calculated ones, which misses those by 7% on average. Every site is taken to cover 0.2 nm², to match the calculated one, to ignore its neighbours and to trap each molecule that strikes it while it's empty. Desorption follows from that by detailed balance. “At once” marks a constant over kT/h, about 10¹³ s⁻¹, where this theory fails and no spread is given. A reaction's rate is how fast an unreacted site is converted for good, if that were its only reaction. A product can fall back until its by-product leaves, or until a further step uses it up, which is assumed to take a second. Only the time that a site spends unreacted is counted, so a rate can exceed that step's. An H atom that splits off an arriving molecule on a metal is assumed not to return. The rate includes the wait for a molecule, so it can't exceed the collisions, and methods that all reach that limit may still differ on the barrier. Tunnelling, other conformers and a weakly bound molecule's free gliding are left out, so the spread isn't the whole error. These are single steps on an ideal face, and not rates of growth.", "celsius": [250, 400, 550], "pressures_Pa": {"precursor": 10, "co-reactant": 100}}, "surfaces": {"TiN(100)": {"is": "bare TiN(100)", "work_function_eV": {"r²SCAN+rVV10": 2.79}}, "Al₂O₃": {"is": "amorphous Al₂O₃ with 7.2 OH per nm²", "note": "This is one patch of 1.1 nm² of one glass, whose sites differ from each other and from other patches'.", "slab's_band_edges_from_the_vacuum_eV": {"r²SCAN+rVV10": {"highest_filled": -6.72, "lowest_empty": -2.14}, "HSE06-D3(BJ)": {"highest_filled": -7.6, "lowest_empty": -1.92}}}}, "precursor_on_the_clean_surfaces": {"TiN(100)": {"cell": "1.16 nm², 104 atoms before the gas, 3×3 k-points and 540 eV", "doubts": ["Some of these results are doubtful; see the notes after them."], "whole_molecule": {"held_by": "1 bond between its O and the face's Ti, 3 bonds between its Cl and the face's Ti and 1 bond between its Mo and the face's N", "shortest_distances_Å": {"its O to the face's Ti": 1.75, "its Cl to the face's Ti": 2.41, "its Mo to the face's N": 2.2}, "its_most_stretched_bond": "Mo–O, by 22%", "bader_charge_of_the_bound_molecule_e": -1.71, "binding_energy_eV": {"r²SCAN+rVV10": -6.12, "rev-vdW-DF2": -5.04, "optB88-vdW": -5.32, "spread": "1.08 eV (18%)"}, "vibrations": "calculated", "desorption": {"log10_prefactor_per_second_at_400_C": 18.3, "log10_rate_constant_per_second": {"r²SCAN+rVV10": [-39.4, -26.5, -18.4], "rev-vdW-DF2": [-29.1, -18.5, -11.8], "optB88-vdW": [-31.7, -20.5, -13.5], "spread": [10.3, 8.0, 6.6]}}}, "fastest_reaction_by_r²SCAN+rVV10_at_400_C": {"equation": "MoOCl₄ → MoOCl₃* + Cl*", "doubts": ["Some of these results are doubtful; see the notes after them."], "sort": "scission of its Mo–Cl bond", "lengths_at_its_top_Å": {"Mo–Cl, parting": 3.35}, "bader_charge_of_the_gas's_atoms_at_its_end_e": -2.06, "barrier_eV": {"r²SCAN+rVV10": 0.66, "rev-vdW-DF2": 0.57, "optB88-vdW": 0.55, "spread": "0.11 eV (17%)"}, "top_eV": {"r²SCAN+rVV10": -5.46, "rev-vdW-DF2": -4.47, "optB88-vdW": -4.76, "spread": "0.99 eV (18%)"}, "reaction_energy_eV": {"r²SCAN+rVV10": -6.42, "rev-vdW-DF2": -5.38, "optB88-vdW": -5.67, "spread": "1.04 eV (16%)"}, "vibrations": "calculated", "log10_prefactor_per_second_at_400_C": 12.6, "notes_on_the_results": {"doubts": ["By r²SCAN+rVV10 at 400 °C its product mostly falls back, so its rate rests on the assumed further step, and would be higher if that is quicker."]}}, "log10_rate_of_the_fastest_reaction_per_site_per_second": {"r²SCAN+rVV10": [2.8, 2.1, 1.7], "rev-vdW-DF2": [3.1, 2.4, 2.0], "optB88-vdW": [3.2, 2.5, 2.1], "spread": [0.4, 0.4, 0.4]}, "notes_on_the_results": {"doubts": ["The bound molecule has a bond far longer than in the gas (Mo–O, by 22%), so it's only loosely called whole."]}}, "Al₂O₃": {"cell": "1.11 nm², 111 atoms before the gas, 1×1 k-points and 540 eV", "doubts": ["Some of these results are doubtful; see the notes after them."], "whole_molecule": {"held_by": "1 bond between its Mo and the face's O, 2 hydrogen bonds between its Cl and the face's H and 1 hydrogen bond between its O and the face's H", "shortest_distances_Å": {"its Mo to the face's O": 2.04, "its Cl to the face's H": 2.07, "its O to the face's H": 2.22}, "its_most_stretched_bond": "Mo–Cl, by 12%", "bader_charge_of_the_bound_molecule_e": -0.23, "binding_energy_eV": {"r²SCAN+rVV10": -1.62, "rev-vdW-DF2": -1.32, "optB88-vdW": -1.55, "HSE06-D3(BJ)": -1.74, "spread": "0.42 eV (26%)"}, "vibrations": "calculated", "desorption": {"log10_prefactor_per_second_at_400_C": 17.5, "log10_rate_constant_per_second": {"r²SCAN+rVV10": [3.6, 6.7, 8.7], "rev-vdW-DF2": [6.5, 9.0, 10.5], "optB88-vdW": [4.3, 7.2, 9.1], "HSE06-D3(BJ)": [2.4, 5.8, 7.9], "spread": [4.1, 3.2, 2.6]}}}, "fastest_reaction_by_r²SCAN+rVV10_at_400_C": {"equation": "O–H* + MoOCl₄ → O–MoOCl₃* + HCl", "sort": "exchange of its Cl with the face's O–H", "lengths_at_its_top_Å": {"O–H, parting": 1.22, "H–Cl, forming": 1.55, "Mo–O, forming": 1.88}, "barrier_eV": {"r²SCAN+rVV10": 0.35, "rev-vdW-DF2": 0.32, "optB88-vdW": 0.35, "HSE06-D3(BJ)": 0.36, "spread": "0.04 eV (11%)"}, "top_eV": {"r²SCAN+rVV10": -1.27, "rev-vdW-DF2": -0.99, "optB88-vdW": -1.2, "HSE06-D3(BJ)": -1.38, "spread": "0.39 eV (31%)"}, "reaction_energy_with_the_by_product_in_the_gas_eV": {"r²SCAN+rVV10": -1.16, "rev-vdW-DF2": -0.96, "optB88-vdW": -1.11, "HSE06-D3(BJ)": -1.36, "spread": "0.40 eV (34%)"}, "the_same_with_the_product_settled_to_a_lower_form_which_the_rates_do_not_use_eV": {"r²SCAN+rVV10": -1.3, "rev-vdW-DF2": -1.1, "optB88-vdW": -1.3, "HSE06-D3(BJ)": -1.56, "spread": "0.46 eV (35%)"}, "desorption_barrier_of_the_by_product_eV": {"r²SCAN+rVV10": 0.53, "rev-vdW-DF2": 0.45, "optB88-vdW": 0.54, "HSE06-D3(BJ)": 0.54, "spread": "0.09 eV (17%)"}, "vibrations": "calculated", "log10_prefactor_per_second_at_400_C": 13.2}, "log10_rate_of_the_fastest_reaction_per_site_per_second": {"r²SCAN+rVV10": [4.2, 4.1, 4.1], "rev-vdW-DF2": [4.2, 4.1, 4.0], "optB88-vdW": [4.2, 4.1, 4.1], "HSE06-D3(BJ)": [4.2, 4.1, 4.1], "spread": [0.0, 0.0, 0.1]}, "other_reactions": [{"equation": "MoOCl₄ → MoOCl₃* + Cl*", "doubts": ["Some of these results are doubtful; see the notes after them."], "r²SCAN+rVV10": {"top_eV": -0.3, "reaction_energy_eV": -1.38}, "notes_on_the_results": {"doubts": ["At 400 °C its product mostly falls back.", "Its saddle is very loose, or another motion's."]}}], "notes_on_the_results": {"doubts": ["One of the face's protons moved to, or well towards, another atom under the bound molecule. The binding includes that, and no barrier to it was searched for."]}}}, "co_reactant_on_the_clean_surface": {"TiN(100)": {"cell": "1.16 nm², 104 atoms before the gas, 3×3 k-points and 510 eV", "whole_molecule": {"held_by": "no bond or hydrogen bond, going by distances", "shortest_distances_Å": {"its H to the face's Ti": 2.24}, "bader_charge_of_the_bound_molecule_e": -0.02, "binding_energy_eV": {"r²SCAN+rVV10": -0.18, "rev-vdW-DF2": -0.12, "optB88-vdW": -0.13, "spread": "0.06 eV (33%)"}, "vibrations": "calculated", "desorption": {"log10_rate_constant_per_second": {"r²SCAN+rVV10": ["at once", "at once", "at once"], "rev-vdW-DF2": ["at once", "at once", "at once"], "optB88-vdW": ["at once", "at once", "at once"]}}}, "fastest_reaction_by_r²SCAN+rVV10_at_400_C": {"equation": "H₂ → H* + H*, on the face's metal atoms", "doubts": ["Some of these results are doubtful; see the notes after them."], "sort": "scission of its H–H bond on the face's metal atoms", "lengths_at_its_top_Å": {"H–H, parting": 1.4}, "bader_charge_of_the_gas's_atoms_at_its_end_e": -1.01, "barrier_eV": {"r²SCAN+rVV10": 1.18, "rev-vdW-DF2": 1.27, "optB88-vdW": 1.26, "spread": "0.09 eV (8%)"}, "top_eV": {"r²SCAN+rVV10": 1.01, "rev-vdW-DF2": 1.16, "optB88-vdW": 1.13, "spread": "0.15 eV (15%)"}, "reaction_energy_eV": {"r²SCAN+rVV10": 0.34, "rev-vdW-DF2": 0.64, "optB88-vdW": 0.52, "spread": "0.30 eV (88%)"}, "vibrations": "calculated", "log10_prefactor_per_second_at_400_C": 12.2, "notes_on_the_results": {"doubts": ["By r²SCAN+rVV10 at 400 °C its H could return within a second, so its rate holds only if that H is carried off."]}}, "log10_rate_of_the_fastest_reaction_per_site_per_second": {"r²SCAN+rVV10": [-5.1, -3.0, -1.7], "rev-vdW-DF2": [-6.6, -4.2, -2.6], "optB88-vdW": [-6.3, -4.0, -2.5], "spread": [1.5, 1.2, 0.9]}, "other_reactions": [{"equation": "H₂ → H* + H*, with one H going to the face's N", "r²SCAN+rVV10": {"top_eV": 0.68, "reaction_energy_eV": 0.59}, "notes_on_the_results": {"doubts": ["At 400 °C its product mostly falls back."]}}]}}, "co_reactant_on_what_the_precursor_leaves_at_250_C": {"Al₂O₃": {"the_fragment": "It's the product of O–H* + MoOCl₄ → O–MoOCl₃* + HCl. The fragment is taken as given. By r²SCAN+rVV10 at 250 °C and 10 Pa it forms at 10^4.2 s⁻¹ for each site. An atom that is called the face's may be the fragment's.", "cell": "1.11 nm², 115 atoms before the gas, 1×1 k-points and 540 eV", "whole_molecule": {"held_by": "no bond or hydrogen bond, going by distances", "shortest_distances_Å": {"its H to the face's Al": 2.48}, "bader_charge_of_the_bound_molecule_e": 0.0, "binding_energy_eV": {"r²SCAN+rVV10": -0.13, "rev-vdW-DF2": -0.11, "optB88-vdW": -0.14, "HSE06-D3(BJ)": -0.14, "ωB97M-V": -0.15, "spread": "0.04 eV (31%)"}, "vibrations": "calculated", "desorption": {"log10_rate_constant_per_second": {"r²SCAN+rVV10": ["at once", "at once", "at once"], "rev-vdW-DF2": ["at once", "at once", "at once"], "optB88-vdW": ["at once", "at once", "at once"], "HSE06-D3(BJ)": ["at once", "at once", "at once"], "ωB97M-V": ["at once", "at once", "at once"]}}}, "fastest_reaction_by_r²SCAN+rVV10_at_400_C": {"equation": "MoOCl₃* + H₂ → MoHOCl₂* + HCl", "sort": "transfer of its hydrogen to the fragment's Cl", "lengths_at_its_top_Å": {"H–H, parting": 0.8, "H–Cl, forming": 2.04, "Mo–H, forming": 2.1}, "barrier_eV": {"r²SCAN+rVV10": 1.04, "rev-vdW-DF2": 0.99, "optB88-vdW": 1.07, "HSE06-D3(BJ)": 1.09, "ωB97M-V": 1.12, "spread": "0.13 eV (13%)"}, "top_eV": {"r²SCAN+rVV10": 0.91, "rev-vdW-DF2": 0.89, "optB88-vdW": 0.94, "HSE06-D3(BJ)": 0.94, "ωB97M-V": 0.97, "spread": "0.08 eV (9%)"}, "reaction_energy_with_the_by_product_in_the_gas_eV": {"r²SCAN+rVV10": 1.03, "rev-vdW-DF2": 0.99, "optB88-vdW": 1.11, "HSE06-D3(BJ)": 0.84, "ωB97M-V": 0.74, "spread": "0.37 eV (36%)"}, "desorption_barrier_of_the_by_product_eV": {"r²SCAN+rVV10": 0.39, "rev-vdW-DF2": 0.35, "optB88-vdW": 0.4, "HSE06-D3(BJ)": 0.32, "ωB97M-V": 0.22, "spread": "0.18 eV (46%)"}, "vibrations": "calculated", "log10_prefactor_per_second_at_400_C": 11.0}, "log10_rate_of_the_fastest_reaction_per_site_per_second": {"r²SCAN+rVV10": [-6.0, -3.9, -2.5], "rev-vdW-DF2": [-5.8, -3.7, -2.4], "optB88-vdW": [-6.2, -4.1, -2.7], "HSE06-D3(BJ)": [-6.3, -4.1, -2.7], "ωB97M-V": [-6.6, -4.3, -2.9], "spread": [0.8, 0.6, 0.5]}, "other_reactions": [{"equation": "MoOCl₃* + H₂ → MoHCl₃(OH)*", "doubts": ["Some of these results are doubtful; see the notes after them."], "r²SCAN+rVV10": {"top_eV": 1.81, "reaction_energy_eV": 0.35}, "notes_on_the_results": {"doubts": ["At 400 °C its product mostly falls back.", "Its reaction energy is that of a lower form of the product, to which no way was calculated."]}}]}}, "comparison": {"about": "These are calculated steps on ideal slabs, and no forecast of whether or where a film grows, even where the methods agree. A rule that we built on such steps called 22 of 50 published cases of selective deposition rightly (44%), where always saying “no selectivity” gets 25. What follows comes from the same states as the rates above. The precursor's uptake is how often an empty site gains it for at least a second. Where the bound molecule stays that long, every collision is assumed to count, less any that a calculated saddle before that state turns back. Otherwise it's the collisions times the chance of its likeliest reaction that leaves its central atom there. It has a range where a product can fall back or carry that atom off, or where the whole molecule, if it ignored its neighbours, would fill most sites but leaves within a second, as the further step that uses that state up takes a second or no time. Where r²SCAN+rVV10 has a by-product leave within that second, its calculated exit is the further step, and gives no range.", "log10_of_the_precursor's_uptake_on_TiN(100)_over_that_on_Al₂O₃": {"r²SCAN+rVV10": [0.0, 0.0, 0.0], "rev-vdW-DF2": [0.0, 0.0, 0.0], "optB88-vdW": [0.0, 0.0, 0.0], "spread": [0.0, 0.0, 0.0]}, "at_400_C": "By r²SCAN+rVV10, on TiN(100) the precursor binds by 6.1 eV and stays, and is assumed to be taken up at every collision, which is an upper limit, as any barrier on its way in is left out. On TiN(100) its bound state already has a bond far longer than in the gas, and so is partly reacted. On Al₂O₃ the precursor is taken up by reacting (O–H* + MoOCl₄ → O–MoOCl₃* + HCl), at about 10^4 s⁻¹. Its calculated uptake is within tenfold on the two by all 3 methods. It's over 1 s⁻¹ on both by all 3 methods."}, "run_times": {"about": "Measured hours of all the calculations that this pair draws on, most of which other records share. A card is a GPU.", "programs": ["dft", "dft", "PET-MAD-S 1.6.0", "simple-dftd3 1.7"], "r²SCAN+rVV10": {"core_hours": 335.85}, "rev-vdW-DF2": {"core_hours": 24.22}, "optB88-vdW": {"core_hours": 22.15}, "HSE06-D3(BJ)": {"core_hours": 0.2, "card_hours": 0.07}, "ωB97M-V": {"core_hours": 0.24, "card_hours": 0.08}, "searches, and other runs": {"core_hours": 186.29, "card_hours": 0.12}}}